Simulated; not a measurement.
{"formula": "Rb2BrF7", "space_group": "C2/c", "property": "relaxed structure and formation energy", "method": {"name": "r²SCAN", "program": "dft", "known_error": "On oxides and halides in our tests, it missed measured formation enthalpies by 0.07 eV per atom and volumes by 1% on average. Its competing phases and elements may have used any of our builds. Put on one zero, their energies agreed within 0.13 meV per atom in nine of ten, but about one magnetic run in fifty ended in another state."}, "notes": ["The hull is built from a list of measured and predicted phases of these elements, in the same method. Most of those were relaxed by a learned potential and then loosely by DFT, which in a few left the potential's cell as it was.", "A label such as F1 counts that element's sites, in the structure's order.", "The formation energy is relative to bcc Rb, solid Br₂ and F₂ molecules.", "Our list of phases has no other structure of this formula, so none was compared.", "The gap of a halide in r²SCAN is typically 25 to 35% too narrow, by our tests."], "structure": {"cell": {"a": 14.309, "b": 6.459, "c": 10.108, "beta": 134.48}, "sites": [["Rb", "8f", 0.1581, 0.1767, 0.2437], ["Br", "4e", 0, 0.7093, 0.25], ["F", "4e", 0, 0.4134, 0.25], ["F", "8f", 0.0802, 0.0267, 0.9172], ["F", "8f", 0.0902, 0.3092, 0.6766], ["F", "8f", 0.1612, 0.3736, 0.9953]], "relaxed_in": "r²SCAN", "before_relaxation": {"source": "a calculated one from the Alexandria database", "space_group": "C2/c", "cell": {"a": 14.592, "b": 6.651, "c": 10.238, "beta": 132.89}, "sites": [["Rb", "8f", 0.1544, 0.1616, 0.2407], ["Br", "4e", 0, 0.6972, 0.25], ["F", "4e", 0, 0.4013, 0.25], ["F", "8f", 0.076, 0.0473, 0.9104], ["F", "8f", 0.1007, 0.31, 0.6938], ["F", "8f", 0.1492, 0.3883, 0.9947]]}}, "values": {"formation_energy_eV_per_atom": -1.792, "energy_above_hull_meV_per_atom": 43, "cohesive_energy_eV_per_atom": 2.69, "band_gap_eV": 4.01, "gap_is_direct": true, "least_direct_gap_eV": 4.01, "density_g_per_cm3": 3.82, "volume_Å3_per_atom": 16.67, "magnetic_order": "none", "dimensions_of_bonding": 3, "is_polar": false, "nearest_neighbours_Å": {"Br–F": 1.89, "Rb–F": 2.77}, "neighbours": {"Rb": "11 F at 2.77 to 3.59 Å [2 more F at 3.84 to 3.92 Å]", "Br": "7 F at 1.89 to 2.09 Å", "F1": "1 Br at 1.91 Å and 2 Rb at 2.77 Å", "F2": "1 Br at 2.09 Å and 4 Rb (3 at 2.81 to 2.96 and 1 at 3.59 Å)", "F3": "1 Br at 1.89 Å and 4 Rb at 3.09 to 3.39 Å", "F4": "1 Br at 1.93 Å and 2 Rb at 2.81 and 2.84 Å"}, "shortest_distances_of_other_pairs_Å": {"Rb–Br": 3.8, "Rb–Rb": 3.95}, "lowest_mixture_of_other_formulas": [{"formula": "RbBrF6", "space_group": "R-3", "share_of_atoms": 0.8, "formation_energy_eV_per_atom": -1.576, "structure_is_by_analogy": true}, {"formula": "RbF", "space_group": "Fm-3m", "share_of_atoms": 0.2, "formation_energy_eV_per_atom": -2.87, "structure_is_from": "the Materials Project"}], "energy_above_that_mixture_meV_per_atom": 43}, "notes_on_the_results": {"notes": ["DFT reaches this structure both by itself and after a learned potential has taken the relaxation's first steps. No distortion of lower symmetry was looked for, except any that an order of spins or orbitals brings, so the crystal may be unstable against one.", "The relaxed crystal is itself among the listed phases, one from Alexandria.", "No moments survive from a start with parallel spins.", "The band gap is direct, at a point near k = (0.33, 0.47, −0.25). The valence bands are as high at a point near k = (0, 0.39, 0), to within 0.01 eV. The conduction bands are as low at the zone-boundary point k = (0.5, 0.5, 0), to within 0.01 eV. Here k is in the reciprocal axes of the conventional cell."]}, "run_times": {"relaxation_and_ground_state": ["The learned potential PET-MAD, first guess at the structure, which DFT may not use (20 atoms): 19 s on 4 vCPUs (AMD EPYC).", "r²SCAN single point (20 atoms, 36 k-points, spin-polarised): 25 s on 4 vCPUs (Intel Xeon).", "r²SCAN single point, 2 runs (20 atoms): 10 s (135 k-points) and 11 s (36 k-points, spin-polarised) on 16 vCPUs (Intel Xeon).", "r²SCAN relaxation, 2 runs (20 atoms): 15 s (18 k-points, 6 steps) and 18 s (36 k-points, 8 steps) on 16 vCPUs (Intel Xeon).", "r²SCAN single point with band energies, 2 runs (20 atoms, 36 k-points): 8 s (bands at 39 k-points) and 10 s (bands at 66 k-points) on 16 vCPUs (Intel Xeon).", "Together these used 22 vCPU-minutes."]}}